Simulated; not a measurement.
{"formula": "Y2CoRu3", "space_group": "R-3m", "property": "magnetocrystalline anisotropy and orbital moments", "method": {"name": "r²SCAN with spin–orbit coupling, in the projected form, by second variation, summed by tetrahedra", "program": "dft", "known_error": "On 20 ferromagnetic metals in our tests, given their measured structures and orders, it had the measured easy direction for 16 and the anisotropy constant within a factor of two for 10, but another order can reverse its sign. r²SCAN has no unique form for spins that can tilt. On 60 random magnets with small cells, in the DFT code but with smearing, older PAW data and coarser k-meshes, the spin–orbit part in its multicollinear form, which we trust less, differed from the projected form's by a median of 21%, and had the other sign for 6. In the projected form, second variation came within 10% of self-consistent runs for 56 of the 58 of those that had both."}, "notes": ["The anisotropy is for 0 K, and includes the dipolar energy. We haven't tested the orbital moments against measurements.", "The remaining notes are on the crystal's structure and ground state.", "r²SCAN puts the magnetic metals Cr, Fe and Co too low in energy beside many of their compounds, so one that has been made can seem unstable, most of all where that element is among its competing phases.", "r²SCAN can give a metal moments that are too large, or that the real one lacks, and can choose the wrong order."], "structure": {"cell": {"a": 5.273, "c": 12.816}, "sites": [["Y", "6c", 0, 0, 0.3756], ["Co", "3a", 0, 0, 0], ["Ru", "9d", 0.5, 0, 0.5]], "relaxed_in": "r²SCAN", "starting_structure": "a calculated one from the Materials Project"}, "values": {"anisotropy_constant_MJ_per_m3": 0.96, "anisotropy_energy_meV_per_magnetic_atom": 0.62, "easy_axis": "c", "direction_is_clear_of_the_k_point_error": true, "spin_magnetisation_T": 0.11, "orbital_moments_μB": {"spins along c": {"Y": -0.008, "Co": 0.091, "Ru": 0.003}, "spins along a": {"Y": 0.0, "Co": 0.077, "Ru": -0.001}}}, "ground_state": {"method": "r²SCAN", "program": "dft", "energy_above_hull_meV_per_atom": 12, "magnetic_order": "ferromagnetic"}, "notes_on_the_results": {"notes": ["Spin–orbit coupling is added to the collinear state by second variation. In r²SCAN the spin moments within atomic spheres are Y −0.06, Co 1.61, Ru −0.09 μB.", "The easy axis is c. Spins at right angles to it, along a, cost 0.62 meV per magnetic atom more, so K = 0.96 MJ/m³, to within about 0.14 from the k-points and how they are summed.", "In meV per magnetic atom, the energy along a less that along c is made of +0.44 from spin–orbit coupling in second variation with smearing, +0.18 from removing the smearing and +0.00 from the dipolar fields between the atoms (without a sample's shape). Half the change in each element's spin–orbit energy is Y +0.03, Co −0.03, Ru +0.35. That splits what two elements cause together equally between them, and would add up to the first part if second order were exact.", "Orbital moments are means over a site's atoms, projected on orthogonalised (Löwdin) atomic orbitals, in second variation, and positive where parallel to the atom's spin.", "The anisotropy field 2|K|/M would be 22.2 T and the hardness 10.08, but no field, magnetic hardness or energy product is given as a value where μ₀M is under 0.2 T.", "The dipolar part is summed over the spin density of the run without spin–orbit coupling. It leaves out each atom's field on itself, taking an atom to be all the points that lie nearest to it.", "In its projected form, r²SCAN sees the spin density only along the direction that is being tested, so a tilt of the spins away from that direction has no exchange field.", "The finest k-mesh has 9,261 points. The directions' energies are summed on it by tetrahedra, which have no smearing but converge more slowly with the k-mesh. The density, the spin and orbital moments and the elements' shares have a Gaussian smearing of 0.1 eV. The PAW data and the cutoff, of 561 eV, are the defaults of the DFT code."]}, "run_times": {"this_property": ["r²SCAN single point (6 atoms, 7×7×7 k-mesh, spin-polarised): 20 s on 4 vCPUs (Intel Xeon).", "NumPy and SciPy, dipolar sum over the spin density: 4 s on 4 vCPUs (Intel Xeon).", "r²SCAN single point with force-theorem magnetic anisotropy, continued from the converged state, 2 runs (6 atoms, 7×7×7 k-mesh, spin-polarised): 2.2 min (14×14×14 k-mesh for the non-self-consistent bands) and 3.3 min (21×21×21 k-mesh for the non-self-consistent bands) on 4 vCPUs (Intel Xeon).", "Together these used 24 vCPU-minutes."]}}